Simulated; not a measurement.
{"material": "amorphous Al₇₃Hf₂₀Y₇ oxide", "nominal_atomic_percent": {"Al": 28.08, "Hf": 7.69, "O": 61.54, "Y": 2.69}, "how_its_cells_were_made": "The learned potential PET-MAD-S 1.6 cooled 6 melts of about 100 atoms (starting temperature 3200 to 4300 K) at 70 to 95 K/ps, with its pressure corrected to DFT's, to 45% of their starting temperature, and then to 300 K in a few ps. VASP, in r²SCAN+rVV10 without spin, then relaxed each glass's atoms and volume at 0 K. Springs kept the hot anions from pairing. So fast a quench leaves more disorder than a real glass has, and the composition may really crystallise or unmix.", "cell": "Number 4 of 6. One cell's values scatter about the glass's.", "atoms_in_the_cell": {"Al": 29, "Hf": 8, "O": 64, "Y": 3}, "structure": {"method": "A learned potential's quench, last relaxed in r²SCAN+rVV10 by our DFT code.", "cubic_cell_side_angstrom": 10.606, "positions_angstrom": {"Al": [[1.88, 6.08, 9.75], [10.18, 4.25, 8.51], [10.6, 9.48, 5.68], [6.84, 7.68, 0.41], [5.28, 3.81, 7.11], [7.55, 5.6, 7.62], [2.15, 3.4, 6.96], [2.84, 8.74, 8.41], [8.99, 5.24, 10.6], [5.02, 8.71, 2.68], [2.7, 0.49, 6.05], [4.33, 6.15, 3.89], [9.88, 8.08, 10.46], [10.16, 6.28, 2.77], [2.09, 7.64, 1.66], [4.86, 6.4, 8.93], [10.44, 1.57, 6.69], [1.04, 2.59, 4.3], [7.04, 7.47, 5.51], [5.62, 0.92, 2.13], [1.77, 5.27, 3.85], [8.41, 0.68, 0.76], [8.04, 8.78, 3.11], [0.02, 7.15, 7.9], [8.52, 3.46, 1.85], [7.89, 2.73, 6.92], [9.73, 6.24, 5.59], [3.17, 3.72, 9.44], [2.75, 8.53, 4.47]], "Hf": [[4.2, 5.36, 1.12], [8.5, 1.25, 3.95], [6.85, 4.77, 4.33], [3.24, 0.68, 0.51], [0.99, 2.93, 0.86], [6.46, 2.62, 10.04], [5.83, 10.58, 5.48], [5.15, 9.93, 8.91]], "O": [[4.49, 9.19, 4.38], [3.4, 5.48, 8.99], [8.26, 10.41, 2.44], [9.72, 8.34, 8.74], [7.72, 4.38, 6.28], [2.21, 1.31, 4.38], [4.77, 10.07, 1.64], [6.66, 8.18, 2.15], [9.52, 7.92, 2.82], [1.58, 1.7, 6.87], [4.34, 1.21, 5.71], [10.18, 3.66, 10.28], [2.44, 2.2, 10.08], [9.32, 9.84, 0.21], [8.47, 4.92, 8.9], [9.4, 5.03, 1.81], [3.17, 9.7, 9.9], [6.27, 0.96, 3.75], [7.59, 7.26, 7.12], [10.02, 10.53, 6.99], [1.7, 7.45, 8.35], [8.01, 1.22, 9.67], [4.19, 1.92, 1.99], [9.89, 10.27, 4.29], [2.01, 3.87, 5.24], [6.39, 10.17, 7.37], [10.12, 5.58, 7.16], [4.78, 3.81, 10.43], [2.09, 8.94, 2.88], [6.9, 1.61, 1.22], [1.78, 9.55, 5.55], [2.94, 6.91, 0.34], [3.44, 10.09, 7.4], [1.27, 6.29, 2.42], [9.48, 1.93, 1.77], [2.27, 4.51, 0.36], [2.8, 6.75, 4.69], [5.32, 3.83, 5.33], [4.48, 8.0, 8.41], [10.11, 2.18, 5.02], [8.2, 6.37, 4.64], [9.53, 2.74, 7.61], [5.01, 1.07, 9.93], [5.67, 6.53, 4.97], [6.66, 9.06, 9.91], [3.74, 3.28, 7.7], [4.14, 7.22, 2.46], [1.36, 4.11, 8.32], [10.33, 7.82, 6.12], [7.24, 9.02, 4.71], [5.73, 5.11, 2.73], [1.42, 0.93, 1.35], [3.39, 4.79, 3.14], [6.46, 2.75, 7.95], [7.65, 1.36, 5.81], [0.06, 6.15, 9.75], [7.93, 3.25, 3.5], [8.46, 7.01, 0.25], [5.61, 6.48, 10.57], [5.8, 5.35, 7.87], [1.15, 3.48, 2.82], [0.03, 5.52, 4.33], [7.59, 3.99, 0.48], [0.74, 8.34, 0.75]], "Y": [[0.17, 9.93, 2.17], [8.4, 9.98, 8.52], [3.91, 2.69, 3.99]]}}, "density": {"method": "The volume that VASP's r²SCAN+rVV10 gave after the learned potential's quench.", "known_error": "It was 4% from the measured density (root mean square) in 45 oxide glasses and dense films.", "g_per_cm3": 4.87}, "thermal_conductivity": {"method": "Calculated by the harmonic theory of Allen and Feldman, in r²SCAN+rVV10 without spin, by our plane-wave PAW DFT code. That relaxed the cell's atoms again at its volume, to 0.003 eV/Å, and found its force constants by perturbation theory, at 500 eV and Γ. They were interpolated to 4×4×4 wavevectors, with the long-ranged forces of the Born charges. A mode's diffusivity sums its couplings to the others by the heat flux, and we gave that sum's delta function a Gaussian's standard deviation of 1.3 meV, which is four spacings of the lower half of the modes. The modes have Bose–Einstein statistics, and the structure is frozen at every temperature. Anharmonicity, the long free paths of sound waves, any electrons' heat and a film's interfaces are left out.", "known_error": "It usually reads low, and it failed its check on films. For about 55 bulk oxide glasses at room temperature, it gave a median 0.8 of the measured value, and 0.65 to 1.1 for eight in ten. About a quarter of those were measured as diffusivities, which we multiplied by our own heat capacities. For 19 oxide and nitride films the median was 0.8 too, but that range was 0.5 to 1.6, and it predicted the changes between one laboratory's films no better than assuming none. In–Zn and In–Ga–Zn oxides read 0.45 to 0.75, and no oxide of Hf or Zr could be checked. Other temperatures are nearly unchecked, and the cold values can be much lower still, as Si₃N₄'s was at 100 K.", "at_300_k_w_per_m_k": 1.06, "along_x_y_and_z_at_300_k_w_per_m_k": [1.13, 1.04, 0.995], "by_temperature_w_per_m_k": {"100 K": 0.427, "150 K": 0.652, "200 K": 0.827, "250 K": 0.958, "300 K": 1.06, "400 K": 1.18, "500 K": 1.26, "600 K": 1.3}}, "dielectric_response": {"method": "Perturbation theory in r²SCAN+rVV10 by our DFT code, on a shifted 2×2×2 mesh, with the ions' part from the harmonic modes at Γ. One soft mode can dominate that part in a cell.", "known_error": "These weren't themselves checked against measurements. In 356 oxide cells both constants were a median 2% above those of a method in VASP, whose static constant erred by about 25% against measured oxides. That one was 1.6 to 1.8 times too high for five of nine films with much La or Zr, and only 0.4 to 0.6 of the four highest measured constants, those of Nb₂O₅, SrTa₂O₆, LaLuO₃ and a bismuth borate.", "electronic_dielectric_constant": 3.23, "static_dielectric_constant": 12.4, "mean_born_charges_e": {"Al": 2.81, "Hf": 4.66, "O": -2.03, "Y": 3.71}}, "run_times": ["r²SCAN+rVV10 relaxation, perturbation theory with a field and Allen–Feldman sums in our DFT code (104 atoms): 474 s on 16 vCPUs (AMD EPYC)."]}